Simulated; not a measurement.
{"formula": "Hf6MoFe5", "space_group": "Cmmm", "property": "magnetocrystalline anisotropy and orbital moments", "method": {"name": "r²SCAN with spin–orbit coupling, in the projected form, by second variation, summed by tetrahedra", "program": "dft", "known_error": "On 20 ferromagnetic metals in our tests, given their measured structures and orders, it had the measured easy direction for 16 and the anisotropy constant within a factor of two for 10, but another order can reverse its sign. r²SCAN has no unique form for spins that can tilt. On 60 random magnets with small cells, in the DFT code but with smearing, older PAW data and coarser k-meshes, the spin–orbit part in its multicollinear form, which we trust less, differed from the projected form's by a median of 21%, and had the other sign for 6. In the projected form, second variation came within 10% of self-consistent runs for 56 of the 58 of those that had both."}, "notes": ["The anisotropy is for 0 K, and includes the dipolar energy. We haven't tested the orbital moments against measurements.", "An element's sites are numbered as they come in the structure.", "The remaining notes are on the crystal's structure and ground state.", "r²SCAN puts the magnetic metals Cr, Fe and Co too low in energy beside many of their compounds, so one that has been made can seem unstable, most of all where that element is among its competing phases.", "r²SCAN can give a metal moments that are too large, or that the real one lacks, and can choose the wrong order."], "caution": "Some of these results are doubtful; see the notes after them.", "structure": {"cell": {"a": 4.498, "b": 13.599, "c": 6.282}, "sites": [["Hf", "4k", 0, 0, 0.2524], ["Hf", "8n", 0, 0.3299, 0.2499], ["Mo", "2b", 0.5, 0, 0], ["Fe", "2c", 0.5, 0, 0.5], ["Fe", "4i", 0, 0.1685, 0], ["Fe", "4j", 0, 0.1668, 0.5]], "relaxed_in": "r²SCAN", "starting_structure": "a calculated one from the Alexandria database"}, "values": {"anisotropy_constant_MJ_per_m3": 0.1, "anisotropy_energy_meV_per_magnetic_atom": 0.041, "easy_axis": "c", "hard_axis": "b", "direction_is_clear_of_the_k_point_error": false, "spin_magnetisation_T": 0.12, "orbital_moments_μB": {"spins along c": {"Hf1": -0.018, "Hf2": -0.017, "Fe1": 0.07, "Fe2": -0.009, "Fe3": 0.035}, "spins along a": {"Hf1": -0.019, "Hf2": -0.02, "Fe1": 0.064, "Fe2": -0.005, "Fe3": 0.027}}}, "ground_state": {"method": "r²SCAN", "program": "dft", "energy_above_hull_meV_per_atom": 111, "magnetic_order": "ferrimagnetic"}, "notes_on_the_results": {"notes": ["Spin–orbit coupling is added to the collinear state by second variation. In r²SCAN the spin moments within atomic spheres are Hf1 −0.17, Hf2 −0.13, Mo 0.20, Fe1 2.05, Fe2 −0.56, Fe3 1.38 μB. The magnetic atoms are taken to be those of Fe1 and Fe3.", "The easiest direction comes out as c. Spins along a cost 0.041 meV per magnetic atom more, and along b, the hardest, 0.143. The barrier between the first two is K = 0.102 MJ/m³, to within about 0.130 from the k-points and how they are summed. K is too near its error, so which direction is easier isn't settled.", "In meV per magnetic atom, the energy along a less that along c is made of −0.054 from spin–orbit coupling in second variation with smearing, +0.104 from removing the smearing and −0.010 from the dipolar fields between the atoms (without a sample's shape). Half the change in each element's spin–orbit energy is Hf −0.291, Mo −0.016, Fe +0.284. That splits what two elements cause together equally between them, and would add up to the first part if second order were exact. The shares leave out what removing the smearing adds, so they are at best a rough guide to which element causes the anisotropy.", "Orbital moments are means over a site's atoms, projected on orthogonalised (Löwdin) atomic orbitals, in second variation, and positive where parallel to the atom's spin.", "The anisotropy field 2|K|/M would be 2.14 T and the hardness 2.99, but no field, magnetic hardness or energy product is given as a value, since K's sign isn't settled.", "The elements' parts nearly cancel, so second variation may be far off a self-consistent result.", "The dipolar part is summed over the spin density of the run without spin–orbit coupling. It leaves out each atom's field on itself, taking an atom to be all the points that lie nearest to it. With touching spheres as the atoms, it would be −0.008 meV per magnetic atom, in place of −0.010.", "In its projected form, r²SCAN sees the spin density only along the direction that is being tested, so a tilt of the spins away from that direction has no exchange field.", "The finest k-mesh has 8,100 points. The directions' energies are summed on it by tetrahedra, which have no smearing but converge more slowly with the k-mesh. The density, the spin and orbital moments and the elements' shares have a Gaussian smearing of 0.1 eV. The PAW data and the cutoff, of 561 eV, are the defaults of the DFT code."]}, "run_times": {"this_property": ["r²SCAN single point (12 atoms, 300 k-points, spin-polarised): 46 s on 8 vCPUs (Intel Xeon).", "NumPy and SciPy, dipolar sum over the spin density: 4 s on 8 vCPUs (Intel Xeon).", "r²SCAN single point with force-theorem magnetic anisotropy, continued from the converged state, 2 runs (12 atoms, 300 k-points, spin-polarised): 8.8 min (2,400-point k-mesh for the non-self-consistent bands) and 19 min (8,100-point k-mesh for the non-self-consistent bands) on 8 vCPUs (Intel Xeon).", "Together these used 3.8 vCPU-hours."]}}